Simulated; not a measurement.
{"formula": "Ca2Pt3O8", "space_group": "R-3m", "property": "point defect", "of": {"defect": "interstitial O"}, "method": {"name": "DD-RSH-CAM supercell at one k-point, with the atoms held where r²SCAN left them after a search in PBEsol, and corrected for its size", "program": "VASP 6.6.1, with our DFT code for the band gap and the permittivities, and pydefect 0.10.1 for the correction", "known_error": "This sort of defect wasn't checked systematically, but donors' levels deeper than 0.1 eV were 0.4 eV from measured ones on average, and anion vacancies' 0.2 eV."}, "notes": ["Charges from 0 to −2 were calculated, in a supercell of 78 atoms whose images lie 10.8 Å apart. There, at one mean-value k-point, away from Γ, VASP relaxed 13 defect structures with PBEsol, and then, with r²SCAN, the best at each charge that the defect held. A relaxation stops, often at its first step in the second functional, once it is predicted to gain under 4 meV more in the first or 8 meV in the second, and that gain is counted. One that runs out of steps may have up to 50 meV left. The size correction (after Kumagai and Oba) uses a static permittivity of 7.4 to 9.5 by axis.", "Each charge's spin was chosen at a k-point that splits degenerate levels, and in PBEsol unless another came close there, so a higher one may be the true one. Only its likeliest places were calculated, so a lower one may have been missed. Only the nearest neighbours are listed, so longer bonds may be left out.", "The remaining notes are on the crystal's structure and ground state.", "In our tests on compounds of Rh, Ir, Pd, Pt or Au with oxygen or a halogen, the gap in r²SCAN was typically 30 to 50% narrower than HSE06's, which may itself be too wide."], "caution": "Some of these results are doubtful; see the notes after them.", "structure": {"cell": {"a": 6.223, "c": 15.366}, "sites": [["Ca", "6c", 0, 0, 0.3548], ["Pt", "9d", 0.5, 0, 0.5], ["O", "6c", 0, 0, 0.1045], ["O", "18h", 0.149, 0.851, 0.2377]], "relaxed_in": "r²SCAN", "starting_structure": "a measured one from the Crystallography Open Database"}, "values": {"host_band_gap_eV": 4.17, "stable_charges": null, "transition_levels": [{"charges": "0/-1", "above_valence_band_eV": null, "below_conduction_band_eV": null}]}, "ground_state": {"method": "r²SCAN", "program": "our DFT code", "energy_above_hull_meV_per_atom": 0, "magnetic_order": "none"}, "notes_on_the_results": {"notes": ["VASP then ran DD-RSH-CAM on three of the defect's structures and on the perfect cell, with the atoms held. Those are the states that were stable in r²SCAN or might become so, and the hybrid hasn't tested any other charge. The valence-band top is the perfect cell's highest level, moved by r²SCAN's step from its k-point to the true top, and the gap of 4.2 eV is DD-RSH-CAM's by our DFT code. These values leave out spin–orbit coupling, which widens the ground state's gap by 0.06 eV. DD-RSH-CAM's share of exact exchange falls from 100% at short range to 19% at long range, which is the inverse of the crystal's electronic permittivity, and is half way between at 0.3 Å. Where a band edge is made of d levels whose shell isn't full, DD-RSH-CAM's gap can be far too wide: by 1 to 3 eV in the monoxides from MnO to NiO (Liu et al., 2020, J. Phys.: Condens. Matter 32, 015502). In our tests it is 0.7 eV too wide in TiO₂, whose shell is empty, and in LiCoO₂, whose cobalt has no moment, it is 6.5 eV where HSE06 gives 4.2.", "The study in r²SCAN has these doubts. At a charge of −1, but for the move of the conduction-band bottom to HSE06's, electrons are bound hardly more deeply than in the perfect crystal, if at all, and may lie on the host. So that charge isn't counted. Whether a charge more negative than 0 is stable isn't known, since that turns on an energy that this method can't give. The hybrid ran only on its structures, so a level beside a charge of −1 isn't settled here either.", "As the Fermi level rises through the gap, the defect's charge seems to go from 0 to −1. (0/−1) isn't settled, and came out 3.37 eV above the valence-band top and 0.80 eV below the conduction-band bottom. No positive state was found to be stable in the gap.", "Counting from the valence-band top, the study from r²SCAN's energies, in HSE06's gap of 2.9 eV, has (0/−1) at 2.35 eV. That puts (0/−1) 0.56 eV below HSE06's conduction-band bottom. Not all of that study's levels are settled.", "At a charge of −1, with one unpaired electron and 60% of the atoms' spin on one Pt, it has 1 O at 1.42 Å. At a charge of 0, it has 1 O at 1.46 Å.", "At a charge of −1, DD-RSH-CAM leaves a force of 2.8 eV/Å, net of any in the perfect cell, on an atom, so that state might gain up to some tenths of an eV by relaxing.", "No run was made at a positive charge, since the search stops where PBEsol shows no level of the defect's own for more holes, so such a state isn't ruled out.", "The remaining notes are on the crystal's structure and ground state.", "Learned potentials relaxed some other structures of this formula and put them higher, and DFT didn't calculate them, so one may still be lower."]}, "run_times": {"this_property": ["Our DFT code, r²SCAN DFPT permittivity and Born charges with their ground state (13 atoms, 108 k-points, further k-points of its own for the field's response): 18 s on 16 vCPUs (AMD EPYC).", "Our DFT code, RPA@r²SCAN dielectric matrix at one q-point with its ground state (13 atoms, 4 k-points, 717 empty bands, 150 eV screening cutoff): 12 s on 16 vCPUs (AMD EPYC).", "Our DFT code, DD-RSH-CAM single point (13 atoms, 108 k-points): 56 s on 16 vCPUs (AMD EPYC).", "Our DFT code, DD-RSH-CAM's screened stand-in single point with band energies (13 atoms, 108 k-points, bands at 2 k-points): 75 s on 16 vCPUs (AMD EPYC).", "Our DFT code, r²SCAN single point (13 atoms, 4×4×4 k-mesh): 6 s on 4 vCPUs (AMD EPYC).", "Our DFT code, HSE06 single point with band energies (13 atoms, 108 k-points, bands at 2 k-points): 61 s on 16 vCPUs (AMD EPYC).", "Our DFT code, r²SCAN single point with band energies (13 atoms, 5×5×5 k-mesh, bands at 4 k-points): 7 s on 4 vCPUs (AMD EPYC).", "Our DFT code, r²SCAN DFPT Γ-point phonons, permittivity and Born charges with their ground state (13 atoms, 108 k-points, further k-points of its own for the field's response): 32 s on 16 vCPUs (AMD EPYC).", "pydefect, finite-size charge corrections, 10 runs: 2 to 3 s each on 4 vCPUs (AMD EPYC), summing to 23 s.", "Its runs, timed or not, include those on the perfect crystal, and the semilocal search for the defect's structures."]}}